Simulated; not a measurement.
{"material": "amorphous Ho₀.₇Mg₀.₃O₁.₃₅ on Si₃Ge", "family": "amorphous insulators on silicon, germanium and other cubic channels", "design": {"channel": "Si3Ge", "host": "Ho", "guest": "Mg", "share": 0.3, "nitrogen": 0}, "what": "one periodic stack of amorphous Ho₀.₇Mg₀.₃O₁.₃₅ and Si₃Ge(001), with two interfaces", "formula": "Ho36Mg15Ge24O85Si64", "method": "A stack is periodic, with two abrupt interfaces on Si₃Ge(001), and has no native oxide, interlayer, hydrogen or fixed charge. The insulator has just enough extra anions to take the electrons of the faces' cut bonds. The channel is an unstrained, ordered cell of eight atoms, and not a random alloy. The insulator was melted and quenched between the faces by the learned potential PET-MAD, with every mass set to 25 u, under restraints that keep the channel whole, its back bonds free of anions, the anions apart and the film unpolarised. Then r²SCAN relaxed it for up to about eight steps at one k-point, with the channel's inner planes held, and lined up the two sides by the potentials at their atoms. The insulator's edges are medians over 6 cells of the glass alone, which PET-MAD quenched and r²SCAN relaxed. They are from PBE0 with 1/ε∞ of exact exchange, in one snapshot of PET-MAD's zero-point and 300 K vibrations. The channel's edges are HSE06's at r²SCAN's lattice, with the valence edge raised as spin–orbit coupling raises r²SCAN's. The code is our DFT code, but for the channel's lattice and spin–orbit shift and the glass's ε∞, which are VASP's.", "check_against_measurements": {"summary": "This method failed its check, against internal photoemission from one group on 12 channels and photoemission from seven groups on silicon. Between channels, a change in the insulator's conduction edge over the channel's valence edge was 0.68 eV off (root mean square), where 0.5 was allowed and predicting no change gives 0.70. A change of insulator was 0.69 eV off for electrons, against 0.64, and 0.87 for holes, against 0.92. Without silica, both were about twice as far off as predicting no change. Against internal photoemission, the conduction edges of insulators other than silica lay 0.5 eV too low on silicon, on average, and 0.5 eV too high on germanium. Barriers for holes were 0.7 eV too high on average, and Al₂O₃'s and HfO₂'s on silicon 0.9 to 2.3 eV too high. Nine of the alloy channels weren't compared, SiGe among them. The channel's gap, which the barrier for electrons subtracts, is unchecked, as are the density, the permittivity and the bonds.", "properties": {}}, "known_limit": "Where our DFT code holds a lanthanide's 4f shell in the core, it uses pslibrary's PAW files with an added f projector. That projector was set by agreement with VASP, so a repeat in VASP isn't wholly independent.", "caveats": ["The potential feels no long-range field, and it sets where the ions near the interface end up, and so the interface's dipole. Melting eight pairs again in r²SCAN moved their mean barriers by up to 0.7 eV, and the standard errors leave that out.", "A stack has a gap if r²SCAN gives it over 0.3 eV at its one k-point. The others are averaged in, and the mean is unsound if they are the majority.", "The learned potential treated Ho as Y. DFT has Ho with its 4f shell in the core, so the edges leave out any 4f levels.", "By our own rule, a cell is partly crystallised if its cations' strongest Bragg peak is over half a perfect crystal's. Glassy ones have 0.15 to 0.4 of it, and some lie between.", "The hybrid's gaps of these glasses can miss those of real films by about 2 eV either way. Silica's is 9.9 eV against a measured 8.9 (Afanas'ev and Stesmans, 2000)."], "this_stack": {"electron_barrier_ev": 1.447, "hole_barrier_ev": 3.181, "r2scan_gap_at_one_k_point_ev": 0.787}, "mean_of_all_stacks": {"electron_barrier_ev": 1.825, "hole_barrier_ev": 2.802, "percent_with_a_gap": 90.0}, "partly_crystallised": false, "strongest_bragg_peak_of_the_cations": 0.311, "mean_atom_of_the_channel_faces": {"bonds_to_insulator_anions": 2.062, "bonds_to_insulator_cations": 0.062, "bonds_along_the_face": 0.0, "share_with_under_four_bonds": 0.0}, "largest_force_left_ev_angstrom": 0.13, "quench_ps": 14.7, "structure_from_learned_potential": {"lattice_angstrom": [[10.99, 0.0, 0.0], [0.0, 10.99, 0.0], [0.0, 0.0, 31.606]], "sites_fractional": [["Si", 0.9889, 0.9891, 0.4624], ["Si", 0.2682, 0.2749, 0.4335], ["Si", 0.0293, 0.5232, 0.4402], ["Si", 0.2458, 0.7196, 0.4337], ["Si", 0.5223, 0.0222, 0.4321], ["Si", 0.734, 0.2207, 0.4358], ["Si", 0.4786, 0.4729, 0.4333], ["Si", 0.7907, 0.7763, 0.4423], ["Ge", 0.1183, 0.3755, 0.3928], ["Si", 0.3839, 0.1363, 0.3908], ["Ge", 0.1205, 0.88, 0.4012], ["Si", 0.3794, 0.6171, 0.3881], ["Ge", 0.6275, 0.3662, 0.3923], ["Si", 0.89, 0.1158, 0.3974], ["Ge", 0.6324, 0.8672, 0.3958], ["Si", 0.8936, 0.6386, 0.3956], ["Si", 0.9959, 0.2462, 0.3496], ["Ge", 0.2502, 0.0003, 0.3512], ["Si", 0.0084, 0.7582, 0.349], ["Ge", 0.2472, 0.4968, 0.3463], ["Si", 0.5025, 0.2525, 0.3454], ["Ge", 0.7561, 0.0013, 0.3501], ["Si", 0.5035, 0.7499, 0.3486], ["Ge", 0.7577, 0.5071, 0.3508], ["Si", 0.1236, 0.1264, 0.3043], ["Si", 0.3764, 0.3736, 0.3043], ["Si", 0.1236, 0.6264, 0.3043], ["Si", 0.3764, 0.8736, 0.3043], ["Si", 0.6236, 0.1264, 0.3043], ["Si", 0.8764, 0.3736, 0.3043], ["Si", 0.6236, 0.6264, 0.3043], ["Si", 0.8764, 0.8736, 0.3043], ["Si", 0.9986, 0.0014, 0.2617], ["Si", 0.2514, 0.2486, 0.2617], ["Si", 0.9986, 0.5014, 0.2617], ["Si", 0.2514, 0.7486, 0.2617], ["Si", 0.4986, 0.0014, 0.2617], ["Si", 0.7514, 0.2486, 0.2617], ["Si", 0.4986, 0.5014, 0.2617], ["Si", 0.7514, 0.7486, 0.2617], ["Ge", 0.1236, 0.3736, 0.2183], ["Si", 0.3764, 0.1264, 0.2183], ["Ge", 0.1236, 0.8736, 0.2183], ["Si", 0.3764, 0.6264, 0.2183], ["Ge", 0.6236, 0.3736, 0.2183], ["Si", 0.8764, 0.1264, 0.2183], ["Ge", 0.6236, 0.8736, 0.2183], ["Si", 0.8764, 0.6264, 0.2183], ["Si", 0.9986, 0.2486, 0.1739], ["Ge", 0.2514, 0.0014, 0.1739], ["Si", 0.9986, 0.7486, 0.1739], ["Ge", 0.2514, 0.5014, 0.1739], ["Si", 0.4986, 0.2486, 0.1739], ["Ge", 0.7514, 0.0014, 0.1739], ["Si", 0.4986, 0.7486, 0.1739], ["Ge", 0.7514, 0.5014, 0.1739], ["Si", 0.1236, 0.1264, 0.1304], ["Si", 0.3764, 0.3736, 0.1304], ["Si", 0.1236, 0.6264, 0.1304], ["Si", 0.3764, 0.8736, 0.1304], ["Si", 0.6236, 0.1264, 0.1304], ["Si", 0.8764, 0.3736, 0.1304], ["Si", 0.6236, 0.6264, 0.1304], ["Si", 0.8764, 0.8736, 0.1304], ["Si", 0.9977, 0.0003, 0.0864], ["Si", 0.2495, 0.2524, 0.0911], ["Si", 0.9937, 0.5052, 0.0867], ["Si", 0.2566, 0.7466, 0.0862], ["Si", 0.4993, 0.9975, 0.0889], ["Si", 0.7528, 0.2509, 0.0874], ["Si", 0.4989, 0.5008, 0.0853], ["Si", 0.7575, 0.7431, 0.087], ["Ge", 0.1229, 0.3731, 0.0487], ["Si", 0.3752, 0.1323, 0.0501], ["Ge", 0.1258, 0.8697, 0.0433], ["Si", 0.3852, 0.6312, 0.0388], ["Ge", 0.6278, 0.3728, 0.0419], ["Si", 0.8807, 0.1349, 0.0428], ["Ge", 0.6247, 0.8651, 0.0473], ["Si", 0.878, 0.6267, 0.0372], ["Si", 0.0175, 0.2489, 1.0], ["Ge", 0.2323, 0.0332, 0.0051], ["Si", 0.0298, 0.7322, 0.9954], ["Ge", 0.2381, 0.5025, 0.0009], ["Si", 0.5133, 0.2251, 0.0049], ["Ge", 0.7326, 0.0142, 0.0053], ["Si", 0.53, 0.7397, 0.9955], ["Ge", 0.731, 0.5083, 0.9897], ["O", 0.1745, 0.601, 0.6332], ["Ho", 0.073, 0.5554, 0.5746], ["O", 0.6389, 0.1062, 0.4522], ["Ho", 0.0701, 0.8615, 0.6712], ["O", 0.1979, 0.845, 0.7248], ["O", 0.3634, 0.9173, 0.5497], ["O", 0.1425, 0.904, 0.6073], ["Ho", 0.5622, 0.5796, 0.5941], ["Ho", 0.2945, 0.7706, 0.5919], ["Ho", 0.4285, 0.751, 0.778], ["O", 0.0943, 0.0618, 0.6855], ["Mg", 0.0604, 0.4747, 0.9391], ["O", 0.1741, 0.8457, 0.8644], ["Ho", 0.2694, 0.0295, 0.5033], ["O", 0.225, 0.277, 0.6366], ["Ho", 0.8317, 0.5021, 0.8677], ["Ho", 0.2338, 0.0359, 0.7456], ["Mg", 0.3388, 0.9037, 0.8512], ["Mg", 0.6405, 0.5382, 0.7921], ["O", 0.1919, 0.6724, 0.544], ["O", 0.3704, 0.9806, 0.7953], ["Ho", 0.5556, 0.085, 0.6998], ["O", 0.4543, 0.2813, 0.9626], ["O", 0.6303, 0.1343, 0.8222], ["Ho", 0.9123, 0.0762, 0.7279], ["Ho", 0.8182, 0.0331, 0.6208], ["Mg", 0.4683, 0.8208, 0.5081], ["O", 0.443, 0.6736, 0.551], ["O", 0.6419, 0.1771, 0.9111], ["O", 0.3988, 0.307, 0.8747], ["Mg", 0.1245, 0.6982, 0.749], ["O", 0.6712, 0.4116, 0.7451], ["O", 0.54, 0.8995, 0.7326], ["O", 0.4005, 0.8985, 0.6346], ["Ho", 0.4225, 0.1628, 0.8266], ["O", 0.6536, 0.4191, 0.8419], ["Mg", 0.8339, 0.4807, 0.6046], ["O", 0.9668, 0.381, 0.5768], ["O", 0.445, 0.7683, 0.8445], ["O", 0.6724, 0.9222, 0.8724], ["O", 0.5374, 0.5182, 0.4778], ["Mg", 0.3001, 0.2916, 0.5784], ["Mg", 0.04, 0.9826, 0.5598], ["Ho", 0.0821, 0.2331, 0.8219], ["O", 0.1157, 0.1439, 0.9831], ["O", 0.5481, 0.2759, 0.6763], ["Ho", 0.5428, 0.5001, 0.7017], ["Ho", 0.7441, 0.4856, 0.4898], ["O", 0.758, 0.2823, 0.4822], ["Ho", 0.5776, 0.2812, 0.6081], ["O", 0.9994, 0.8158, 0.9541], ["O", 0.6825, 0.4427, 0.6368], ["O", 0.8451, 0.9194, 0.7741], ["O", 0.2863, 0.0189, 0.9528], ["O", 0.6697, 0.7512, 0.6128], ["Ho", 0.0529, 0.264, 0.5271], ["O", 0.9356, 0.9565, 0.8742], ["O", 0.7245, 0.5306, 0.5541], ["O", 0.6242, 0.633, 0.9814], ["O", 0.9429, 0.105, 0.4933], ["O", 0.734, 0.4529, 0.9369], ["Ho", 0.128, 0.6502, 0.8434], ["Ho", 0.3187, 0.5593, 0.5111], ["Ho", 0.1143, 0.9726, 0.9099], ["O", 0.3507, 0.4343, 0.7004], ["Mg", 0.8248, 0.7239, 0.6566], ["O", 0.7586, 0.6918, 0.4834], ["O", 0.8798, 0.2549, 0.8436], ["O", 0.4301, 0.4185, 0.597], ["O", 0.7109, 0.1205, 0.7424], ["O", 0.112, 0.5179, 0.7331], ["O", 0.3543, 0.1056, 0.6947], ["O", 0.935, 0.4315, 0.6603], ["O", 0.9737, 0.1328, 0.5868], ["O", 0.5933, 0.1028, 0.9924], ["Ho", 0.7407, 0.2818, 0.7925], ["O", 0.9069, 0.6507, 0.6028], ["O", 0.6797, 0.131, 0.5738], ["Ho", 0.777, 0.7544, 0.5537], ["O", 0.6298, 0.9933, 0.6468], ["O", 0.8383, 0.5364, 0.7949], ["O", 0.7491, 0.6719, 0.8819], ["O", 0.425, 0.1563, 0.5987], ["O", 0.4764, 0.5592, 0.764], ["Ho", 0.7545, 0.0535, 0.5162], ["Mg", 0.9831, 0.4505, 0.7698], ["Ho", 0.5737, 0.3535, 0.9038], ["O", 0.1523, 0.607, 0.4535], ["Ho", 0.8309, 0.8232, 0.9116], ["O", 0.8772, 0.9087, 0.6708], ["O", 0.3975, 0.0483, 0.8816], ["O", 0.8666, 0.9264, 0.5611], ["Mg", 0.3198, 0.5055, 0.6441], ["O", 0.9712, 0.7002, 0.7014], ["O", 0.1993, 0.1394, 0.557], ["Ho", 0.5582, 0.8022, 0.6701], ["O", 0.361, 0.387, 0.4512], ["O", 0.7556, 0.9664, 0.9523], ["O", 0.8653, 0.8953, 0.4643], ["Mg", 0.9933, 0.9134, 0.8131], ["O", 0.9119, 0.2882, 0.7502], ["O", 0.2557, 0.6488, 0.7899], ["Ho", 0.7851, 0.3442, 0.6931], ["O", 0.0122, 0.7388, 0.7974], ["Ho", 0.6565, 0.9552, 0.7879], ["Ho", 0.0233, 0.2611, 0.6347], ["Mg", 0.6141, 0.7548, 0.8561], ["O", 0.1096, 0.4339, 0.8147], ["O", 0.6978, 0.6746, 0.701], ["O", 0.4449, 0.9765, 0.4724], ["Mg", 0.0505, 0.5548, 0.6775], ["O", 0.0927, 0.9404, 0.4973], ["O", 0.2727, 0.2393, 0.7843], ["O", 0.6512, 0.7368, 0.7946], ["O", 0.1127, 0.6113, 0.9821], ["O", 0.1436, 0.1542, 0.882], ["Ho", 0.8316, 0.7155, 0.7578], ["O", 0.3375, 0.741, 0.4733], ["O", 0.8552, 0.1802, 0.6662], ["Mg", 0.3578, 0.2735, 0.6792], ["O", 0.2309, 0.4224, 0.9514], ["O", 0.4956, 0.8255, 0.9569], ["O", 0.0077, 0.5656, 0.8912], ["Ho", 0.2633, 0.0606, 0.6292], ["O", 0.9604, 0.4727, 0.4824], ["O", 0.4552, 0.6306, 0.6522], ["O", 0.9733, 0.3358, 0.9627], ["O", 0.0567, 0.0611, 0.7826], ["O", 0.2037, 0.4105, 0.5429], ["Ho", 0.2758, 0.4553, 0.7672], ["Ho", 0.5267, 0.9838, 0.5851], ["Ho", 0.5401, 0.0002, 0.9255], ["O", 0.6297, 0.8933, 0.5311], ["Ho", 0.7824, 0.1039, 0.8751], ["Ho", 0.285, 0.2333, 0.9233], ["O", 0.2066, 0.2077, 0.4738]]}, "structure_after_r2scan": {"lattice_angstrom": [[10.99, 0.0, 0.0], [0.0, 10.99, 0.0], [0.0, 0.0, 31.606]], "sites_fractional": [["Si", 0.9816, 0.9936, 0.4594], ["Si", 0.266, 0.2741, 0.4333], ["Si", 0.0248, 0.523, 0.4389], ["Si", 0.2434, 0.7154, 0.4324], ["Si", 0.5181, 0.023, 0.4322], ["Si", 0.7281, 0.2233, 0.4359], ["Si", 0.4763, 0.4717, 0.4329], ["Si", 0.7876, 0.7764, 0.4412], ["Ge", 0.1162, 0.3741, 0.3924], ["Si", 0.3819, 0.1367, 0.3905], ["Ge", 0.119, 0.8771, 0.4015], ["Si", 0.379, 0.616, 0.3879], ["Ge", 0.6231, 0.3655, 0.3917], ["Si", 0.8865, 0.12, 0.3984], ["Ge", 0.6276, 0.8667, 0.3961], ["Si", 0.8925, 0.641, 0.3947], ["Si", 0.9942, 0.2448, 0.3491], ["Ge", 0.2489, 0.9992, 0.351], ["Si", 0.0085, 0.7581, 0.3481], ["Ge", 0.2467, 0.496, 0.3461], ["Si", 0.5007, 0.2512, 0.3449], ["Ge", 0.7554, 0.0014, 0.3505], ["Si", 0.5022, 0.7486, 0.3482], ["Ge", 0.7564, 0.507, 0.351], ["Si", 0.1236, 0.1264, 0.3043], ["Si", 0.3764, 0.3736, 0.3043], ["Si", 0.1236, 0.6264, 0.3043], ["Si", 0.3764, 0.8736, 0.3043], ["Si", 0.6236, 0.1264, 0.3043], ["Si", 0.8764, 0.3736, 0.3043], ["Si", 0.6236, 0.6264, 0.3043], ["Si", 0.8764, 0.8736, 0.3043], ["Si", 0.9986, 0.0014, 0.2617], ["Si", 0.2514, 0.2486, 0.2617], ["Si", 0.9986, 0.5014, 0.2617], ["Si", 0.2514, 0.7486, 0.2617], ["Si", 0.4986, 0.0014, 0.2617], ["Si", 0.7514, 0.2486, 0.2617], ["Si", 0.4986, 0.5014, 0.2617], ["Si", 0.7514, 0.7486, 0.2617], ["Ge", 0.1236, 0.3736, 0.2183], ["Si", 0.3764, 0.1264, 0.2183], ["Ge", 0.1236, 0.8736, 0.2183], ["Si", 0.3764, 0.6264, 0.2183], ["Ge", 0.6236, 0.3736, 0.2183], ["Si", 0.8764, 0.1264, 0.2183], ["Ge", 0.6236, 0.8736, 0.2183], ["Si", 0.8764, 0.6264, 0.2183], ["Si", 0.9986, 0.2486, 0.1739], ["Ge", 0.2514, 0.0014, 0.1739], ["Si", 0.9986, 0.7486, 0.1739], ["Ge", 0.2514, 0.5014, 0.1739], ["Si", 0.4986, 0.2486, 0.1739], ["Ge", 0.7514, 0.0014, 0.1739], ["Si", 0.4986, 0.7486, 0.1739], ["Ge", 0.7514, 0.5014, 0.1739], ["Si", 0.1236, 0.1264, 0.1304], ["Si", 0.3764, 0.3736, 0.1304], ["Si", 0.1236, 0.6264, 0.1304], ["Si", 0.3764, 0.8736, 0.1304], ["Si", 0.6236, 0.1264, 0.1304], ["Si", 0.8764, 0.3736, 0.1304], ["Si", 0.6236, 0.6264, 0.1304], ["Si", 0.8764, 0.8736, 0.1304], ["Si", 0.9958, 0.0016, 0.0858], ["Si", 0.2475, 0.2538, 0.0905], ["Si", 0.9928, 0.506, 0.0862], ["Si", 0.2545, 0.7484, 0.0854], ["Si", 0.4973, 0.9991, 0.0885], ["Si", 0.7504, 0.253, 0.0866], ["Si", 0.4972, 0.502, 0.0846], ["Si", 0.7546, 0.7449, 0.0864], ["Ge", 0.1197, 0.3733, 0.0474], ["Si", 0.3711, 0.1322, 0.0489], ["Ge", 0.1223, 0.8712, 0.0419], ["Si", 0.3817, 0.6316, 0.0373], ["Ge", 0.6233, 0.3736, 0.0403], ["Si", 0.8768, 0.1357, 0.0417], ["Ge", 0.6213, 0.8676, 0.0462], ["Si", 0.8747, 0.6273, 0.0361], ["Si", 0.0131, 0.2498, 0.9986], ["Ge", 0.2281, 0.0344, 0.0031], ["Si", 0.0249, 0.7331, 0.9941], ["Ge", 0.2325, 0.5028, 0.9991], ["Si", 0.5077, 0.225, 0.0033], ["Ge", 0.7278, 0.0167, 0.0038], ["Si", 0.5264, 0.7424, 0.9943], ["Ge", 0.7249, 0.5113, 0.988], ["O", 0.1643, 0.5963, 0.6324], ["Ho", 0.065, 0.5527, 0.5748], ["O", 0.6356, 0.1059, 0.452], ["Ho", 0.0591, 0.8633, 0.6705], ["O", 0.1858, 0.8452, 0.724], ["O", 0.3543, 0.9145, 0.5491], ["O", 0.135, 0.9026, 0.6071], ["Ho", 0.5535, 0.5764, 0.5939], ["Ho", 0.2855, 0.7697, 0.5911], ["Ho", 0.4162, 0.7497, 0.7772], ["O", 0.0816, 0.06, 0.6849], ["Mg", 0.0527, 0.4757, 0.9378], ["O", 0.1689, 0.8401, 0.8666], ["Ho", 0.2613, 0.0295, 0.5033], ["O", 0.2134, 0.27, 0.636], ["Ho", 0.8193, 0.5052, 0.867], ["Ho", 0.2231, 0.034, 0.7453], ["Mg", 0.3315, 0.9002, 0.8515], ["Mg", 0.6294, 0.5349, 0.7911], ["O", 0.182, 0.6707, 0.5436], ["O", 0.3583, 0.9766, 0.7944], ["Ho", 0.5432, 0.0805, 0.6987], ["O", 0.448, 0.2768, 0.9601], ["O", 0.6195, 0.1293, 0.8202], ["Ho", 0.9014, 0.0766, 0.7268], ["Ho", 0.8077, 0.0325, 0.6195], ["Mg", 0.46, 0.819, 0.5077], ["O", 0.4316, 0.669, 0.5513], ["O", 0.6343, 0.1773, 0.9084], ["O", 0.3907, 0.3025, 0.8734], ["Mg", 0.1117, 0.6978, 0.7482], ["O", 0.6579, 0.4071, 0.7442], ["O", 0.5294, 0.8972, 0.7309], ["O", 0.393, 0.8961, 0.6333], ["Ho", 0.4132, 0.1587, 0.8259], ["O", 0.6454, 0.4146, 0.8409], ["Mg", 0.8246, 0.4788, 0.6045], ["O", 0.9589, 0.3786, 0.5769], ["O", 0.4355, 0.7636, 0.8428], ["O", 0.6626, 0.9213, 0.872], ["O", 0.5369, 0.5178, 0.477], ["Mg", 0.2895, 0.2897, 0.5782], ["Mg", 0.0319, 0.9832, 0.559], ["Ho", 0.0738, 0.227, 0.8212], ["O", 0.1113, 0.1461, 0.9807], ["O", 0.5354, 0.2711, 0.6754], ["Ho", 0.5307, 0.4979, 0.7016], ["Ho", 0.7395, 0.4872, 0.4901], ["O", 0.7509, 0.2867, 0.4819], ["Ho", 0.5658, 0.2772, 0.6083], ["O", 0.9904, 0.8144, 0.9522], ["O", 0.6713, 0.4383, 0.6358], ["O", 0.8321, 0.9175, 0.7713], ["O", 0.2783, 0.0204, 0.9501], ["O", 0.658, 0.7493, 0.6114], ["Ho", 0.0432, 0.2609, 0.5279], ["O", 0.9263, 0.9536, 0.873], ["O", 0.7164, 0.5341, 0.5537], ["O", 0.6243, 0.6404, 0.9787], ["O", 0.9339, 0.1063, 0.4925], ["O", 0.724, 0.4552, 0.9347], ["Ho", 0.1175, 0.6538, 0.8428], ["Ho", 0.3078, 0.5594, 0.5112], ["Ho", 0.104, 0.9703, 0.9096], ["O", 0.3402, 0.4324, 0.7003], ["Mg", 0.8165, 0.7246, 0.6562], ["O", 0.758, 0.6922, 0.4828], ["O", 0.8713, 0.242, 0.8398], ["O", 0.4218, 0.4149, 0.5971], ["O", 0.6989, 0.1177, 0.7406], ["O", 0.1013, 0.5157, 0.7325], ["O", 0.3426, 0.1009, 0.694], ["O", 0.923, 0.4274, 0.6603], ["O", 0.9621, 0.1331, 0.5858], ["O", 0.5878, 0.1034, 0.99], ["Ho", 0.7298, 0.2776, 0.7914], ["O", 0.8982, 0.649, 0.6025], ["O", 0.6686, 0.1269, 0.5729], ["Ho", 0.7673, 0.7526, 0.5534], ["O", 0.6197, 0.9913, 0.6461], ["O", 0.8276, 0.5351, 0.7937], ["O", 0.7422, 0.6747, 0.8795], ["O", 0.4146, 0.1515, 0.5971], ["O", 0.4654, 0.5598, 0.7627], ["Ho", 0.7489, 0.0486, 0.516], ["Mg", 0.972, 0.4455, 0.7691], ["Ho", 0.5644, 0.3509, 0.9026], ["O", 0.1501, 0.6036, 0.4524], ["Ho", 0.8215, 0.8245, 0.9109], ["O", 0.8673, 0.9062, 0.6678], ["O", 0.3931, 0.0456, 0.8802], ["O", 0.8577, 0.9248, 0.5602], ["Mg", 0.3114, 0.5047, 0.6439], ["O", 0.9618, 0.7009, 0.7014], ["O", 0.1876, 0.1362, 0.5563], ["Ho", 0.5494, 0.7996, 0.6689], ["O", 0.3576, 0.3872, 0.4511], ["O", 0.7492, 0.9705, 0.9502], ["O", 0.8575, 0.8986, 0.4624], ["Mg", 0.9761, 0.9143, 0.8111], ["O", 0.8974, 0.2847, 0.7479], ["O", 0.2438, 0.647, 0.7892], ["Ho", 0.7721, 0.3392, 0.6921], ["O", 0.0005, 0.7387, 0.7972], ["Ho", 0.6452, 0.9532, 0.7851], ["Ho", 0.0119, 0.2584, 0.6345], ["Mg", 0.6048, 0.7557, 0.8547], ["O", 0.0999, 0.4252, 0.8127], ["O", 0.6889, 0.6733, 0.7001], ["O", 0.4384, 0.9797, 0.4724], ["Mg", 0.038, 0.5533, 0.6771], ["O", 0.0862, 0.9451, 0.4951], ["O", 0.2635, 0.233, 0.7829], ["O", 0.6406, 0.7378, 0.793], ["O", 0.1082, 0.613, 0.9795], ["O", 0.1381, 0.1487, 0.8802], ["Ho", 0.8199, 0.7134, 0.7573], ["O", 0.3318, 0.7382, 0.4729], ["O", 0.8449, 0.1771, 0.6649], ["Mg", 0.3445, 0.2705, 0.6798], ["O", 0.2248, 0.4213, 0.9495], ["O", 0.4903, 0.8279, 0.9554], ["O", 0.9982, 0.562, 0.8888], ["Ho", 0.2555, 0.0578, 0.6291], ["O", 0.9541, 0.4736, 0.481], ["O", 0.4474, 0.6285, 0.6516], ["O", 0.9668, 0.3353, 0.9612], ["O", 0.0453, 0.0596, 0.7807], ["O", 0.1942, 0.4098, 0.5427], ["Ho", 0.2619, 0.4537, 0.7667], ["Ho", 0.5179, 0.9811, 0.5844], ["Ho", 0.5341, 0.0016, 0.9246], ["O", 0.6222, 0.8901, 0.5305], ["Ho", 0.7709, 0.0985, 0.8727], ["Ho", 0.2776, 0.2296, 0.9223], ["O", 0.204, 0.2076, 0.4738]]}, "definitions": "The barrier for holes is the channel's valence edge less the insulator's, and that for electrons is the insulator's conduction edge less the channel's. By our own rule, the glass's valence edge passes over one filled level for every 20 anions, which in oxides usually puts it 0.2 to 0.7 eV under the highest, and with nitrogen can put it further. Its conduction edge passes over up to as many empty levels that are spread over fewer than ten atoms.", "run_times": ["r²SCAN and HSE06 on the channel's crystal in our DFT code (8 atoms): 120 s on 16 vCPUs (Intel Xeon).", "melt, quench and vibrations of the glass with PET-MAD, 6 runs (101 atoms): 1,040 to 2,885 s each on 4 vCPUs (AMD EPYC, Intel Xeon).", "r²SCAN relaxation of the glass in our DFT code, 6 runs (101 atoms): 132 to 506 s each on 16 vCPUs (AMD EPYC, Intel Xeon).", "levels of the glass in our DFT code, once with HSE06 and twice with dielectric-dependent PBE0, 6 runs (101 atoms): 210 to 585 s each on 16 vCPUs (AMD EPYC, Intel Xeon).", "melt and quench of the insulator on the channel with PET-MAD, 10 runs (224 atoms): 573 to 1,198 s each on 16 vCPUs (AMD EPYC, Intel Xeon).", "r²SCAN relaxation of the stack in our DFT code, 10 runs (224 atoms): 198 to 534 s each on 16 vCPUs (AMD EPYC, Intel Xeon)."]}